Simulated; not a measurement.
{"step": "TaCl5* + Al* → TaCl4* + AlCl*", "covered_by": "Al*, 24 in the cell, or 17.2 a nm²", "face": "Al₃Ta(110)", "about": "Part of a network of reactions for the thermal atomic layer deposition of Al3Ta on itself. The slab was cut from the crystal at rev-vdW-DF2's lattice (a = 3.846, c = 8.550 Å), and is 8.1 Å thick, with its lowest 57% of atoms held and Al outermost. In rev-vdW-DF2 it had the lowest surface energy of 23 endings of 9 low-index faces that aren't polar, each in its smallest cell, at chemical potentials midway between those of the film's equilibria with its two neighbouring solids. In rev-vdW-DF2's tests of this slab with Cl, CO and an adatom, a finer k-mesh than the energies' moved an energy of adsorption by up to 0.01 eV (0.7%), a wider cell (where the site was the same) by 0.01 eV (0.6%), and more held layers by 0.04 eV (2.3%), where the percentages are of those energies' mean size.", "method": "Plane-wave PAW DFT in our DFT code. rev-vdW-DF2 made the structures and vibrations, from starts that learned potentials proposed, and r²SCAN+rVV10, optB88-vdW and RPBE are single points on those structures. optB88-vdW is close kin to rev-vdW-DF2, so their agreement shows little. RPBE has no dispersion, so it binds large fragments too weakly, to the slab and to each other. A star marks what is adsorbed. Energies are electronic, with no zero-point energy unless they say so. PET-MAD ran with D3 dispersion. The slab is Al66Ta18, with its lowest 48 atoms held, in a cell of 1.40 nm² by 30 Å, with a dipole correction. Its k-mesh is 2×2 shifted for structures and 3×3 for energies, which are extrapolated from a Gaussian smearing of 0.2 eV. Each energy had a search for lower electronic states. rev-vdW-DF2's also tested for a magnet, and the other methods have spin only where it found one. In a bond or a structure the slab's atoms are marked (s) and the layer's (l), and z is from the slab's highest atom under the layer alone. Atoms count as bonded within 1.22 times the sum of their covalent radii plus 0.1 Å, and hollows of different stacking aren't told apart. Wavenumbers are with the slab held still, so by the reduced mass the stretch of a bond to one of its atoms is too low, by up to about half where that atom is much the lighter. The layer is held still too, so the stretch of a heavy atom's bond to one of its light atoms can be several times too low. The layer serves as the surface. Its atoms stay near their places in the lowest arrangement found in which all touch the slab, and none of the slab's moves by over about 1.8 Å. Each energy is taken against that layer alone. Whatever the equation names is added to the whole layer. Whether such a layer would form, or last at a process's temperature, isn't tested here. Each reactant and product is at its lowest found, in a cell of its own with the whole layer.", "the_layer_alone_in_rev-vdW-DF2": {"copies_by_their_bonds": {"Al to 1 Al": 12, "Al to 5 Al": 6, "Al to 4 Al and 1 Ta": 6}, "contacts_of_bonding_length_between_copies": {"Al–Al": 72}}, "search": "The learned potential PET-MAD began 18 scans and 40 guesses with the bonds half made, and refined the lowest. DFT tried 3 of its lowest paths, and a lower one may exist. Moves between sites are taken to be faster than the step.", "known_errors": ["Against 15 barriers of small molecules on Ru, Rh, Ir and NiAl, derived from measurements (three are those of functionals that match molecular beams, one of them RPBE), the mean absolute error was 0.41 eV (46% of the mean size) in rev-vdW-DF2, 0.50 (55%) in r²SCAN+rVV10, 0.35 (39%) in optB88-vdW and 0.16 (18%) in RPBE. On average rev-vdW-DF2 put the 7 from the gas 0.56 eV (77%) too low, the 5 splittings on the surface 0.29 eV (31%) too low and the 3 recombinations 0.28 eV (22%) too high. In rev-vdW-DF2, 29 differences between them of over 0.2 eV (0.87 on average) were 58% off, and 86% had the right sign. So rev-vdW-DF2 missed our pass mark (0.2 eV and 25%, with differences under 50% off and 85% right in sign). RPBE met it. Trends between faces are barely tested. No measured case had a halogen, a precursor or a large ligand, or was on Mo or a silicide.", "In all 26 whole reactions that were checked against tabulated enthalpies (of metal halides, carbonyls and RuO₄), all four methods put the way from the gaseous precursor to the film too far uphill, by a mean 1.6 to 1.9 eV a molecule (47% to 57% of the mean size). Their spread doesn't show this error, and how it's shared among the steps is unknown.", "That check is of clean faces. Among spectators only two values were checked, water's binding among O on Ru and CO's barrier to burning among O on Rh (with 0.44 of a layer, against the measured 0.5), and the mean absolute error was 0.18 eV (20% of the mean size) in rev-vdW-DF2, 0.33 (37%) in r²SCAN+rVV10, 0.18 (21%) in optB88-vdW and 0.27 (30%) in RPBE. These are too few for a pass.", "A lower arrangement may exist. A fragment that is no step's reactant has seldom had such a start.", "Of 161 random states and tops on covered faces, a search twice as long from another seed found one lower by over 0.1 eV for 29 (18%), by 1.12 eV at most, and only a higher one for 25. It found one for 1 of the 2 that had none.", "In 14 random cases with no spin in the narrower cells, VASP's r²SCAN+rVV10 gave the saddles' heights over their two ends within 0.008 eV of this program's on average (1.0% of their mean size), and 0.04 eV at worst."], "outcome": "The top is a saddle that was converged on DFT's forces, with a negative curvature along its mode. DFT relaxations from its two sides gave the structures before and after it. Those could stop at 0.05 eV/Å, so either may be a shelf and no true minimum.", "top_above_the_reactants_eV": {"covered": {"rev-vdW-DF2": 0.17, "r²SCAN+rVV10": 0.31, "optB88-vdW": 0.09, "RPBE": 0.18, "range": "0.22 eV, 117% of their mean size (0.22 eV without RPBE)"}, "clean": {"r²SCAN+rVV10": 1.14, "optB88-vdW": 0.81, "RPBE": 1.07}}, "rise_of_the_top_from_the_clean_face_eV": {"r²SCAN+rVV10": 0.84, "optB88-vdW": 0.69, "RPBE": 0.46, "signs": "agree"}, "rates": {"about": "By transition-state theory, at kT/h over the highest in free energy of the top and the two sides, with no tunnelling, diffusion or count of equivalent paths. Where two fragments meet, a constant is per site, and is to be multiplied by both coverages. The adsorbate's atoms vibrate harmonically on a rigid slab, with imaginary modes and those under 50 cm⁻¹ raised to that, which understates the entropy of what is loosely bound. They leave out the layer's own vibrations and the entropy of its arrangements. The products apart have no energy here, so no rise to them is counted.", "°C": [200, 300, 400], "forward": {"rev-vdW-DF2_zero_point_change_to_the_top_eV": -0.02, "rev-vdW-DF2_prefactor_over_the_top_at_300_°C_per_s": "3.5e+13", "log10_rate_constant_per_s": {"rev-vdW-DF2": [11.9, 12.2, 12.4], "r²SCAN+rVV10": [10.4, 11.0, 11.4], "optB88-vdW": [12.8, 13.0, 13.1], "RPBE": [11.8, 12.1, 12.4], "range": [2.4, 2.0, 1.7], "range_without_RPBE": [2.4, 2.0, 1.7]}}}, "in_rev-vdW-DF2": {"apart": {"TaCl5*": "Ta to 5 Al; Cl to 1 Al (×4)", "Al*": "Al to 5 Al"}, "along_the_path": {"before": {"eV_against_the_top_on_the_structures_mesh": -0.18, "parting_Ta1–Cl5_Å": 2.7, "forming_Cl5–Al7_Å": 3.82, "bonded": "Ta to 1 Al; Cl to 1 Al; Al to 6 Al"}, "top": {"eV_against_the_top_on_the_structures_mesh": 0.0, "parting_Ta1–Cl5_Å": 3.29, "forming_Cl5–Al7_Å": 2.92, "bonded": "Ta to 2 Al; Cl to 1 Al; Al to 6 Al"}, "after": {"eV_against_the_top_on_the_structures_mesh": -0.54, "parting_Ta1–Cl5_Å": 6.24, "forming_Cl5–Al7_Å": 2.14, "bonded": "Ta to 2 Al; Cl to 1 Al (×2); Al to 4 Al"}}, "at_the_top": {"bonds_to_the_slab_Å": {"Ta1–Al(l)": [2.78, 3.22], "Cl5–Al(l)": [2.28], "Al7–Al(l)": [2.71, 2.73, 2.8, 3.06, 3.09, 3.16]}, "own_bonds_Å": {"Ta1–Cl2": 2.32, "Ta1–Cl3": 2.35, "Ta1–Cl4": 2.31, "Ta1–Cl6": 2.33}, "bader_charge_e": -1.08, "bader_charges_e": {"Ta1": 1.74, "Cl2": -0.51, "Cl3": -0.6, "Cl4": -0.55, "Cl5": -0.81, "Cl6": -0.59, "Al7": 0.25}, "work_function_eV": {"the_layer_alone": 4.35, "with_it": 4.93}, "wavenumbers_cm-1": "40i 22 26 45 60 63 72 75 85 89 112 128 130 150 158 190 236 303 321 348 355", "structure_Å": "Ta1 0.00 0.00 5.38; Cl2 -0.84 0.28 7.52; Cl3 -1.13 -2.04 5.15; Cl4 2.08 -0.93 5.76; Cl5 -3.15 0.86 5.03; Cl6 0.38 2.30 5.22; Al7 -5.45 2.42 4.10; Al(l) -0.78 0.23 2.73; Al(l) 1.88 0.22 2.78; Al(l) -3.60 0.27 2.87; Al(l) -7.59 2.44 1.77; Al(l) -4.87 2.43 1.36; Al(l) -6.35 4.68 2.86; Al(l) -3.56 4.49 2.87; Al(l) -6.32 0.21 2.81"}}, "notes": ["The equation's Al* is a further atom on the whole layer, which is often bound more weakly than the layer's own, and its coverage isn't the layer's. Handing the same piece to the layer's own atoms is another step, the plain splitting."], "doubts": ["Some of these results are doubtful; see the notes after them."], "notes_on_the_results": {"doubts": ["In rev-vdW-DF2 2 of 5 starts of TaCl5* didn't stay as they were. The lowest of those became TaCl4* + Cl*, 0.06 eV above the given state, which may be short-lived."]}, "run_times": ["a search for a fragment's layers with the learned potential PET-MAD (114 atoms): 2,377 s on 16 vCPUs (AMD EPYC).", "anneals by molecular dynamics, and relaxations with a learned potential, and not DFT (108 atoms): 143 s on one shared H100.", "relaxations with a learned potential, and not DFT (108 atoms): 1 s on one shared H100.", "rev-vdW-DF2 relaxation of a slab in our DFT code (108 atoms): 69 s on 16 vCPUs (AMD EPYC).", "rev-vdW-DF2 single point on a slab in our DFT code, with a search for lower electronic states, 4 runs (108 to 115 atoms): 59 to 404 s each on 16 vCPUs (AMD EPYC, Intel Xeon).", "a search for a fragment's poses with the learned potential PET-MAD (114 atoms): 984 s on 16 vCPUs (Intel Xeon).", "a search for a step's saddles with the learned potential PET-MAD (115 atoms): 2,756 s on 16 vCPUs (Intel Xeon).", "rev-vdW-DF2 search for a saddle and its ends in our DFT code, with the learned potential PET-MAD choosing the steps (115 atoms): 2,071 s on 16 vCPUs (Intel Xeon).", "r²SCAN+rVV10 single point on a slab in our DFT code, with a search for lower electronic states, 2 runs (108 to 115 atoms): 368 to 440 s each on 16 vCPUs (Intel Xeon).", "optB88-vdW single point on a slab in our DFT code, with a search for lower electronic states, 2 runs (108 to 115 atoms): 53 to 150 s each on 16 vCPUs (AMD EPYC, Intel Xeon).", "RPBE single point on a slab in our DFT code, with a search for lower electronic states, 2 runs (108 to 115 atoms): 61 to 207 s each on 16 vCPUs (Intel Xeon).", "rev-vdW-DF2 force constants of an adsorbate by finite differences in our DFT code, 2 runs (115 atoms): 664 to 1,349 s each on 16 vCPUs (Intel Xeon)."]}